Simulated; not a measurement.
{"formula": "Rb4AuH2F", "space_group": "P2/m", "property": "Mössbauer parameters", "of": {"nucleus": "197Au"}, "method": {"name": "r²SCAN+rVV10", "program": "dft", "known_error": "Those of linear gold(I) were 11 to 38% too small, and those of square-planar gold(III) up to 1.9 mm/s off, most of all where the measured one is near zero."}, "notes": ["Spin–orbit coupling is left out, which can move the gradients at and beside Au. In our tests it moved some heavy elements' by next to nothing, and Bi's in Bi₂Se₃ by over half.", "The line was fitted to shifts from −1.47 to +2.45 mm/s, so one outside that range may be further off.", "The remaining notes are on the crystal's structure and ground state.", "In our tests on compounds of Rh, Ir, Pd, Pt or Au with oxygen or a halogen, the gap in r²SCAN+rVV10 was typically 30 to 50% narrower than HSE06's, which may itself be too wide."], "values": {"sites": {"Au": {"isomer_shift_mm_per_s": null, "quadrupole_splitting_mm_per_s": 0.47, "Vzz_1e21_V_per_m2": 4.35, "asymmetry": 0.31, "Vzz_axis": "at 54° to its shortest bond (to Rb)"}}}, "structure": {"cell": {"a": 7.44, "b": 4.278, "c": 7.628, "beta": 109.66}, "sites": [["Rb", "2m", 0.2551, 0, 0.7297], ["Rb", "2n", 0.2627, 0.5, 0.2968], ["Au", "1a", 0, 0, 0], ["H", "1e", 0.5, 0.5, 0], ["H", "1g", 0.5, 0, 0.5], ["F", "1f", 0, 0.5, 0.5]], "relaxed_in": "r²SCAN+rVV10", "starting_structure": "a calculated one from the Alexandria database"}, "ground_state": {"method": "r²SCAN+rVV10", "program": "dft", "energy_above_hull_meV_per_atom": 86, "magnetic_order": "none"}, "notes_on_the_results": {"notes": ["The parameters are for atoms at rest. Velocities are for the γ ray of 77.3 keV. The splitting has the sign of eQVzz, for the ground level's tabulated quadrupole moment Q of +547 mb (Stone, IAEA, INDC(NDS)-0833, 2021).", "At Au the isomer shift comes out as +9.68 mm/s.", "By Löwdin's projections in the DFT code, Au's d orbitals hold 9.96 electrons, and dxy + dx²−y² − (dxz + dyz)/2 − dz² is 0.00, with z along the axis of Vzz. These counts move charge from anions to cations, so they compare only between sites with like neighbours, and to about 0.03 electron. A positive imbalance makes Vzz more positive, but uneven p orbitals, which aren't counted, often outweigh it.", "The isomer shift is against a source in Pt, from the density at the nucleus by a straight line that is fitted to the measured shifts of 12 sites. It misses those by nearly a fifth of their range, so the shift isn't given as a value."]}, "run_times": {"this_property": ["r²SCAN+rVV10 single point with electric field gradients (8 atoms, 168 k-points): 18 s on 4 vCPUs (Intel Xeon).", "r²SCAN+rVV10 single point (8 atoms, 168 k-points): 20 s on 4 vCPUs (Intel Xeon).", "Together these used 2.5 vCPU-minutes."]}}